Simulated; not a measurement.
{"formula": "Cu2ZnF6", "space_group": "Pnnm", "property": "orbital make-up of the electronic states", "method": {"name": "r²SCAN+U (U = 3 eV on Cu), with Löwdin's projections of the states", "program": "our DFT code", "known_error": "In our tests on eleven compounds of Cr to Ni, VASP's U, which acts on other orbitals than our DFT code's, gave the d states 1 to 9 points more of the valence edge, in one made the lowest empty state another band's, and moved the d states' centre up by up to 0.4 eV and the anion's p down by up to 0.6 in the five where those were compared, while another choice of orbitals often changes a share by 10 to 60% of itself."}, "notes": ["Our DFT code projects the states on free atoms' orbitals, made orthogonal by Löwdin's method, and our own script averages over energy, so counts and shares are approximate.", "A shell's centre is the mean energy of the middle 80% of its filled states, over all its element's atoms, and its marks are the means around their 10% and 90% points. Its count includes its share of the bonds, so a formally empty shell has one too.", "What a shell has below the lowest energy that is counted, as in the 2s bands of N, O and F, is left out, so its count can be short.", "In our tests against measurement (in arXiv:1505.05245 and arXiv:2007.11150), r²SCAN put the d states of Zn and Cd 1.6 to 3.2 eV too high.", "Energies are from the valence-band top, and states are counted down to −12 eV, or −17 for Zn 3d. A shell may have gaps between its marks, so its centre is a mean and needn't be a level. Weight in a distant band can pull a mark far out, and the centre too.", "The U lowers the filled states of the shell that it acts on and raises the empty ones, so these figures depend on its size.", "The shares of the highest filled and the lowest empty state are means over any states that are degenerate with them. Those within 0.3 eV can differ, since a flatter band nearby can outweigh that state.", "The rest of the states lies in shells that aren't named, such as most elements' outer s, or in no orbital, as between the atoms. Most metals' empty p shells aren't projected on, so their neighbours' counts and shares take in part of that weight.", "The remaining notes are on the crystal's structure and ground state.", "In our tests on five chlorides and bromides, the gap in r²SCAN with a U was up to 1.5 eV too narrow. We have tested no fluoride, whose gap may be several eV too narrow.", "r²SCAN+U can choose the wrong magnetic order, or give one to a crystal that really has none."], "caution": "The crystal's structure or ground state is in some doubt; see the notes after the results.", "structure": {"cell": {"a": 4.547, "b": 5.611, "c": 8.415}, "sites": [["Cu", "4e", 0, 0, 0.1792], ["Zn", "2c", 0, 0.5, 0], ["F", "4g", 0.1943, 0.1614, 0], ["F", "8h", 0.2471, 0.1463, 0.3321]], "relaxed_in": "r²SCAN+U (U = 3 eV on Cu)", "starting_structure": "a calculated one from the Alexandria database"}, "values": {"filled_shells": {"Cu 3d": {"electrons_per_atom": 9.1, "centre_eV": -2.71, "lower_mark_eV": -5.3, "upper_mark_eV": -0.7}, "Zn 3d": {"electrons_per_atom": 10.0, "centre_eV": -3.17, "lower_mark_eV": -4.9, "upper_mark_eV": -1.1}, "F 2p": {"electrons_per_atom": 5.7, "centre_eV": -3.02, "lower_mark_eV": -5.3, "upper_mark_eV": -0.9}}, "shares_within_0.3_eV_of_the_valence_band_top_percent": {"Cu 3d": 46, "F 2p": 44, "Zn 3d": 8, "the rest": 2}, "shares_within_0.3_eV_of_the_conduction_band_bottom_percent": {"Cu 3d": 79, "F 2p": 18, "the rest": 3}, "shares_of_the_highest_filled_state_percent": {"Cu 3d": 57, "F 2p": 39, "Zn 3d": 1, "the rest": 3}, "shares_of_the_lowest_empty_state_percent": {"Cu 3d": 79, "F 2p": 17, "the rest": 3}}, "ground_state": {"method": "r²SCAN+U", "program": "our DFT code", "energy_above_hull_meV_per_atom": 40, "magnetic_order": "antiferromagnetic"}, "notes_on_the_results": {"notes": ["The remaining notes are on the crystal's structure and ground state.", "The electrons with a U may settle in several states, and this is the lowest that a search found in this cell."]}, "run_times": {"this_property": ["Our DFT code, r²SCAN+U single point with density of states (18 atoms, 90 k-points, 840-point k-mesh for the density of states, spin-polarised): 78 s on 16 vCPUs (AMD EPYC)."]}}